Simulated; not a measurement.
{"formula": "CsCaBi", "space_group": "P4/nmm", "property": "Bader charges", "method": {"name": "r²SCAN+rVV10, with Bader's analysis of the density", "program": "our DFT code", "known_error": "In our tests on over 100 crystals, our DFT code's and VASP's mean charges of an element differed by 0.01 e in the median, and by about 0.3 e at most, in perchlorates, where our DFT code's match a calculation with all the electrons."}, "notes": ["A Bader charge is not an oxidation state: in a salt it's usually smaller, and in an alloy it also counts how the atoms share the space.", "Our own script averages the atoms' charges, and gives any maximum of the density on a bond between two like atoms of a non-metal or metalloid to those atoms.", "The values leave out spin–orbit coupling.", "The remaining notes are on the crystal's structure and ground state.", "Without spin–orbit coupling, the gap in r²SCAN+rVV10 of a compound of Pb, Bi or Po can be far wider than the real one, as it is in PbTe and Bi₂Te₃.", "With spin–orbit coupling a gap in r²SCAN+rVV10 is usually too narrow, so it needn't be nearer the real one than the gap without."], "values": {"mean_charges_e": {"Cs": 0.68, "Ca": 1.36, "Bi": -2.04}, "mean_basin_volumes_Å3": {"Cs": 45.3, "Ca": 17.3, "Bi": 69.4}}, "structure": {"origin_choice": 2, "cell": {"a": 5.478, "c": 8.882}, "sites": [["Cs", "2c", 0.25, 0.25, 0.3652], ["Ca", "2a", 0.75, 0.25, 0], ["Bi", "2c", 0.25, 0.25, 0.809]], "relaxed_in": "r²SCAN+rVV10", "starting_structure": "a calculated one, made by putting other elements into a structure from the Materials Project or the Crystallography Open Database and relaxing it with the learned potential PET-OMat"}, "ground_state": {"method": "r²SCAN+rVV10", "program": "our DFT code", "energy_above_hull_meV_per_atom": 0, "magnetic_order": "none"}, "run_times": {"this_property": ["Our DFT code, r²SCAN+rVV10 single point with Bader charges (6 atoms, 150 k-points): 18 s on 4 vCPUs (Intel Xeon)."]}}